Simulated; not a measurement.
{"fragment": "Ru(cyclo[CCHCHCHCHCH])", "formula": "RuC6H5", "covered_by": "Si*, 14 in the cell, or 14.4 a nm²", "face": "CsCl-type RuSi(110)", "about": "Part of a network of reactions for the thermal atomic layer deposition of RuSi on itself. The slab was cut from the crystal at rev-vdW-DF2's lattice (a = 2.931 Å), and is 6.3 Å thick, with its lowest 50% of atoms held and Ru and Si outermost. In rev-vdW-DF2 it had the lowest surface energy of 8 endings of 5 low-index faces that aren't polar, each in its smallest cell, at chemical potentials midway between those of the film's equilibria with its two neighbouring solids. In rev-vdW-DF2's tests of this slab with Cl, CO and an adatom, a finer k-mesh than the energies' moved an energy of adsorption by up to 0.03 eV (1.5%), a wider cell (where the site was the same) by 0.02 eV (1.1%), and more held layers by 0.04 eV (2.2%), where the percentages are of those energies' mean size. The film is taken to be this form of the crystal, though it may grow in another, or be amorphous.", "method": "Plane-wave PAW DFT in our DFT code. rev-vdW-DF2 made the structures and vibrations, from starts that learned potentials proposed, and r²SCAN+rVV10, optB88-vdW and RPBE are single points on those structures. optB88-vdW is close kin to rev-vdW-DF2, so their agreement shows little. RPBE has no dispersion, so it binds large fragments too weakly, to the slab and to each other. A star marks what is adsorbed. Energies are electronic, with no zero-point energy unless they say so. PET-MAD ran with D3 dispersion. The slab is Ru32Si32, with its lowest 32 atoms held, in a cell of 0.97 nm² by 27.5 Å, with a dipole correction. Its k-mesh is 2×2 shifted for structures and 3×3 for energies, which are extrapolated from a Gaussian smearing of 0.2 eV. Each energy had a search for lower electronic states. rev-vdW-DF2's also tested for a magnet, and the other methods have spin only where it found one. In a bond or a structure the slab's atoms are marked (s) and the layer's (l), and z is from the slab's highest atom under the layer alone. Atoms count as bonded within 1.22 times the sum of their covalent radii plus 0.1 Å, and hollows of different stacking aren't told apart. Wavenumbers are with the slab held still, so by the reduced mass the stretch of a bond to one of its atoms is too low, by up to about half where that atom is much the lighter. The layer is held still too, so the stretch of a heavy atom's bond to one of its light atoms can be several times too low. The layer serves as the surface. Its atoms stay near their places in the lowest arrangement found in which all touch the slab, and none of the slab's moves by over about 1.8 Å. Each energy is taken against that layer alone. Whatever the equation names is added to the whole layer. Whether such a layer would form, or last at a process's temperature, isn't tested here.", "the_layer_alone_in_rev-vdW-DF2": {"copies_by_their_bonds": {"Si to 1 Ru and 1 Si": 10, "Si to 2 Ru and 1 Si": 4}, "contacts_of_bonding_length_between_copies": {"Si–Si": 22}}, "known_errors": ["Against 9 binding energies of H, O and small molecules on Ru, Rh and Ir, derived from measurements, the mean absolute error was 0.33 eV (29% of the mean size) in rev-vdW-DF2, 0.49 (43%) in r²SCAN+rVV10, 0.33 (29%) in optB88-vdW and 0.29 (25%) in RPBE. In rev-vdW-DF2, all of them were too strong. RPBE's error is mostly that of NH₃ and two alkanes, which it binds too weakly or not at all. In rev-vdW-DF2, 7 differences between them of over 0.2 eV (0.61 on average) were 25% off, and 100% had the right sign. So rev-vdW-DF2 missed our pass mark (0.2 eV and 25%, with differences under 50% off and 85% right in sign). Trends between faces are barely tested. No measured case had a halogen, a precursor or a large ligand, or was on Mo or a compound.", "In all 26 whole reactions that were checked against tabulated enthalpies (of metal halides, carbonyls and RuO₄), all four methods put the way from the gaseous precursor to the film too far uphill, by a mean 1.6 to 1.9 eV a molecule (47% to 57% of the mean size). Their spread doesn't show this error, and how it's shared among the steps is unknown.", "That check is of clean faces. Among spectators only two values were checked, water's binding among O on Ru and CO's barrier to burning among O on Rh (with 0.44 of a layer, against the measured 0.5), and the mean absolute error was 0.18 eV (20% of the mean size) in rev-vdW-DF2, 0.33 (37%) in r²SCAN+rVV10, 0.18 (21%) in optB88-vdW and 0.27 (30%) in RPBE. These are too few for a pass.", "A lower arrangement may exist. A fragment that is no step's reactant has seldom had such a start.", "Of 161 random states and tops on covered faces, a search twice as long from another seed found one lower by over 0.1 eV for 29 (18%), by 1.12 eV at most, and only a higher one for 25. It found one for 1 of the 2 that had none.", "In 14 random cases with no spin in the narrower cells, VASP's r²SCAN+rVV10 gave the saddles' heights over their two ends within 0.008 eV of this program's on average (1.0% of their mean size), and 0.04 eV at worst."], "search": "The learned potential PET-MAD relaxed 112 starts, and then 96 changes to the lowest. Another learned potential relaxed the lowest again, with more starts. DFT relaxed 5 of the proposed structures.", "reaction": "Ru(solid) + 6 CH4(g) → Ru(cyclo[CCHCHCHCHCH])* + 9.5 H2(g)", "its_energy_eV": {"covered": {"rev-vdW-DF2": 5.92, "r²SCAN+rVV10": 6.61, "optB88-vdW": 5.81, "RPBE": 7.37, "range": "1.56 eV, 24% of their mean size (0.80 eV without RPBE)", "signs": "agree"}, "clean": {"rev-vdW-DF2": 7.39, "r²SCAN+rVV10": 8.15, "optB88-vdW": 7.4, "RPBE": 9.02}}, "rise_from_the_clean_face_eV": {"rev-vdW-DF2": -1.48, "r²SCAN+rVV10": -1.54, "optB88-vdW": -1.59, "RPBE": -1.65, "range": "0.17 eV, 11% of their mean size (0.11 eV without RPBE)", "signs": "agree"}, "in_rev-vdW-DF2": {"bonded": "Ru to 2 Ru and 6 Si; C to 1 Si", "bonded_on_the_clean_face": "Ru to 2 Ru and 2 Si; C to 1 Ru", "bonds_to_the_slab_Å": {"Ru1–Si(l)": [2.32, 2.38, 2.46, 2.49, 2.49], "Ru1–Si(s)": [2.54], "Ru1–Ru(s)": [2.93, 3.13], "C2–Si(l)": [1.9]}, "own_bonds_Å": {"Ru1–C2": 2.4, "C2–C3": 1.43, "C3–C5": 1.38, "C5–C7": 1.41, "C7–C9": 1.38, "Ru1–C11": 2.52, "C2–C11": 1.43, "C9–C11": 1.42}, "bader_charge_e": -1.27, "bader_charges_e": {"Ru1": -0.55, "C2": -0.7, "C3": -0.03, "C5": -0.01, "C7": -0.01, "C9": -0.01, "C11": -0.08}, "work_function_eV": {"the_layer_alone": 4.31, "with_it": 3.91}, "structure_Å": "Ru1 0.00 0.00 2.40; C2 -0.64 -1.35 4.27; C3 0.42 -2.08 4.92; H4 0.63 -3.10 4.59; C5 1.14 -1.53 5.96; H6 1.92 -2.13 6.44; C7 0.89 -0.21 6.39; H8 1.48 0.22 7.20; C9 -0.12 0.52 5.80; H10 -0.35 1.53 6.14; C11 -0.90 -0.03 4.75; H12 -1.82 0.48 4.47; Si(s) -0.76 0.33 -0.01; Ru(s) 1.71 0.24 0.03; Ru(s) -0.05 -2.06 0.03; Si(l) -2.03 1.15 1.91; Si(l) 1.56 -1.63 1.86; Si(l) -1.39 -2.04 2.67; Si(l) -0.05 2.49 2.37; Si(l) 2.36 0.71 2.41"}, "notes": ["Ru(cyclo[CCHCHCHCHCH])* is bound differently on the clean face (Ru to 2 Ru and 2 Si; C to 1 Ru), so the two faces' values are of unlike states."], "doubts": ["Some of these results are doubtful; see the notes after them."], "notes_on_the_results": {"doubts": ["Ru(cyclo[CCHCHCHCHCH])* moves distant atoms of the slab or the layer by up to 1.11 Å, so its energy may include a change of the face itself."]}, "run_times": ["a search for a fragment's layers with the learned potential PET-MAD (84 atoms): 1,604 s on 16 vCPUs (AMD EPYC).", "anneals by molecular dynamics, and relaxations with a learned potential, and not DFT (78 atoms): 102 s on one shared H100.", "relaxations with a learned potential, and not DFT, 2 runs (78 to 90 atoms): 2 to 33 s each on one shared H100.", "rev-vdW-DF2 relaxation of a slab in our DFT code, 10 runs (78 to 90 atoms): 53 to 411 s each on 16 vCPUs (AMD EPYC, Intel Xeon).", "rev-vdW-DF2 single point on a slab in our DFT code, with a search for lower electronic states, 5 runs (78 to 90 atoms): 35 to 256 s each on 16 vCPUs (AMD EPYC, Intel Xeon).", "a search for a fragment's poses with the learned potential PET-MAD (90 atoms): 1,026 s on 16 vCPUs (AMD EPYC).", "r²SCAN+rVV10 single point on a slab in our DFT code, with a search for lower electronic states, 2 runs (78 to 90 atoms): 134 to 182 s each on 16 vCPUs (Intel Xeon).", "optB88-vdW single point on a slab in our DFT code, with a search for lower electronic states, 2 runs (78 to 90 atoms): 30 to 78 s each on 16 vCPUs (AMD EPYC).", "RPBE single point on a slab in our DFT code, with a search for lower electronic states, 2 runs (78 to 90 atoms): 29 to 41 s each on 16 vCPUs (AMD EPYC).", "rev-vdW-DF2 force constants of an adsorbate by finite differences in our DFT code, 2 runs (90 atoms): 470 to 1,015 s each on 16 vCPUs (AMD EPYC, Intel Xeon)."]}